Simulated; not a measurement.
{"formula": "C10H8O3", "space_group": "P-1", "property": "refractive index and optical absorption", "method": {"name": "r²SCAN+rVV10 by independent particles, moved to HSE06's gap, without excitons, local fields, phonons or spin–orbit coupling", "program": "dft", "known_error": "In our tests on three crystals of molecules or rare-gas atoms the refractive index was 6 to 9% too high, partly because their relaxed cells are denser than the measured ones."}, "notes": ["Local fields, which are strong in a molecule or a molecular ion, would lower the index most along its bonds, and can halve the birefringence, though they hardly changed a carbonate's.", "The onsets rest on HSE06's gap, which is too narrow in such crystals, and leave out excitons, which lower a real edge and so take back much of that error, or reverse it. In our two tests, that gap lay 0.3 and 0.4 eV above the measured edge of absorption.", "Coordinates of k are in the reciprocal axes of the conventional cell.", "The remaining notes are on the crystal's structure and ground state.", "In a crystal of molecules, the gap in r²SCAN+rVV10 was typically 35 to 45% narrower than by G₀W₀ in our tests."], "structure": {"cell": {"a": 6.722, "b": 7.808, "c": 7.898, "alpha": 92.93, "beta": 109.22, "gamma": 104.33}, "sites": [["C", "2i", 0.0141, 0.2497, 0.0757], ["C", "2i", 0.0542, 0.3697, 0.6574], ["C", "2i", 0.0588, 0.4007, 0.1987], ["C", "2i", 0.1087, 0.534, 0.7805], ["C", "2i", 0.1775, 0.7168, 0.4303], ["C", "2i", 0.2018, 0.8359, 0.0289], ["C", "2i", 0.2531, 0.8951, 0.5451], ["C", "2i", 0.3268, 0.6261, 0.8848], ["C", "2i", 0.3252, 0.6386, 0.4032], ["C", "2i", 0.3731, 0.7745, 0.0087], ["H", "2i", 0.1487, 0.2052, 0.0613], ["H", "2i", 0.1707, 0.8906, 0.6444], ["H", "2i", 0.1793, 0.1204, 0.501], ["H", "2i", 0.237, 0.9483, 0.131], ["H", "2i", 0.4307, 0.928, 0.6186], ["H", "2i", 0.4548, 0.5749, 0.8656], ["H", "2i", 0.501, 0.6947, 0.4659], ["H", "2i", 0.4585, 0.1583, 0.9066], ["O", "2i", 0.1999, 0.3109, 0.6326], ["O", "2i", 0.2, 0.0239, 0.4294], ["O", "2i", 0.2742, 0.4844, 0.2949]], "relaxed_in": "r²SCAN+rVV10", "starting_structure": "a measured one from the Crystallography Open Database"}, "values": {"refractive_index_at_long_wavelengths": 1.82, "electronic_permittivity": 3.33, "refractive_index_at_589_nm": 1.88, "refractive_index_at_589_nm_by_polarisation": {"at 35° from c": 1.53, "at 45° from a": 1.98, "at 41° from b": 2.09}, "birefringence_at_long_wavelengths": 0.483, "birefringence_at_589_nm": 0.558, "abbe_number": 17, "onset_of_direct_absorption_at_1_per_μm_eV": 3.96, "onset_above_band_gap_eV": 0.21, "onset_of_direct_absorption_at_10_per_μm_eV": 4.1, "direct_absorption_at_589_nm_per_μm": 0, "efficiency_of_an_ideal_solar_cell_0.5_μm_thick_by_direct_absorption_percent": 0.1}, "ground_state": {"method": "r²SCAN+rVV10", "program": "dft", "energy_above_hull_meV_per_atom": 238, "magnetic_order": "none"}, "notes_on_the_results": {"notes": ["Every transition is moved up by 0.87 eV, which makes the least direct gap 3.80 eV, as in HSE06. The band gap in HSE06 is 3.75 eV, and without phonons nothing is absorbed between the two.", "The transition across r²SCAN+rVV10's least direct gap, at the zone-boundary point k = (0, 0, 0.5), is forbidden or nearly so: its Kane energy 2|p|²/m is under 0.01 eV. The first transition at that point whose mean Kane energy is 1 eV or more lies 1.66 eV higher.", "Some polarisation reaches 1 per μm at 3.85 eV, and at 4.37 eV all of them do, a spread of 0.52 eV. The first polarisation lies at 10° from a and the last at 35° from b, 82° apart.", "Up to 11 eV, the mean ε₂, smoothed by 0.1 eV, has peaks of 3.0 at 4.3 eV, 4.7 at 5.5 eV, 3.7 at 6.8 eV and 0.77 at 8.3 eV."]}, "run_times": {"this_property": ["HSE06 single point with band energies (42 atoms, 36 k-points, bands at 6 k-points): 35 s on 32 vCPUs (Intel Xeon).", "r²SCAN+rVV10 single point with independent-particle optics (42 atoms, 48 k-points, 24-point k-mesh for the optics, 162 bands, k·p interpolation between the k-points): 29 s on 16 vCPUs (Intel Xeon).", "r²SCAN+rVV10 single point with independent-particle optics (42 atoms, 48 k-points, 1 k-point for the optics, 58 empty bands): 23 s on 16 vCPUs (Intel Xeon).", "Together these used 33 vCPU-minutes."]}}